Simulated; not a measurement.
{"formula": "Bi2ScO6", "space_group": "P321", "property": "optical response and colour of a metal", "method": {"name": "r²SCAN", "program": "dft", "known_error": "In our tests on 21 metals, its reflectance near 633 nm missed the measured one by 4 percentage points in the median, but by 19 to 28 in copper, TiN and AuAl₂, and in an earlier test by 38 in VN."}, "notes": ["The spectrum is that of independent particles, without local fields or spin–orbit coupling. The free electrons' damping isn't calculated, but taken as 0.1 eV. The transitions between bands are smeared by 0.1 eV, and their lifetimes, which would smooth peaks and dips, are left out.", "A reflectance is a flat surface's at normal incidence, and the colour is that of its mirror reflection in daylight. They and ε are means over polarisations. The film is free-standing and has that mean ε, and the sunlight is AM1.5G. The sphere is far smaller than the wavelength, and a value for a range is a mean over photon energy.", "The lowest plasmon is taken as the first energy at which ε₁ rises through zero with an ε₂ under 2, or under 5 if that zero is sharp. The strongest peak of energy loss can lie far higher."], "caution": "The crystal's structure or ground state is in some doubt; see the notes after the results.", "values": {"unscreened_plasma_energy_of_free_electrons_eV": 1.89, "least_unscreened_plasma_energy_over_polarisations_eV": 1.56, "polarisation_of_plasmon_and_onset": "along c", "lowest_plasmon_eV": 1.08, "interband_onset_eV": null, "width_of_clear_window_above_plasmon_eV": 0.33, "reflectance_percent": {"450 nm": 21, "550 nm": 20, "633 nm": 20, "650 nm": 20}, "permittivity_at_633_nm": {"ε1": 5.0, "ε2": 3.3}, "interband_ε2": {"0.5 eV": 6.7, "0.75 eV": 0.68, "1 eV": 0.16, "1.25 eV": 0.48, "1.5 eV": 1.1, "2 eV": 3.1, "3 eV": 3.3, "5 eV": 3.0}, "colour_CIELAB": {"L*": 52, "a*": -1, "b*": 0, "C*": 1}, "sunlight_absorbed_by_an_opaque_piece_percent": 75, "daylight_through_a_10_nm_film_percent": 68, "width_of_hyperbolic_range_eV": 0.08, "absorption_of_a_small_sphere_in_water_um2_per_um3": {"400 to 700 nm": 11, "700 to 1350 nm": 4.6}, "mean_interband_ε2_from_800_to_2500_nm": 1.2}, "structure": {"cell": {"a": 9.268, "c": 4.873}, "sites": [["Bi", "3e", 0.3669, 0, 0], ["Bi", "3f", 0.7014, 0, 0.5], ["Sc", "1a", 0, 0, 0], ["Sc", "2d", "1/3", "2/3", 0.4978], ["O", "6g", 0.095, 0.2168, 0.2352], ["O", "6g", 0.1149, 0.5865, 0.2697], ["O", "6g", 0.2212, 0.4436, 0.7267]], "relaxed_in": "r²SCAN", "starting_structure": "a calculated one from the Alexandria database"}, "ground_state": {"method": "r²SCAN", "program": "dft", "energy_above_hull_meV_per_atom": 81, "magnetic_order": "none"}, "notes_on_the_results": {"notes": ["The free electrons' plasma energy is 1.89 eV (1.6 across c and 2.4 along c). The plasmon is given for light polarised along c, where the crystal conducts best. With the transitions between bands, the lowest plasmon lies at 1.08 eV, where that polarisation's ε₁ rises through zero and ε₂, with the free electrons' part, is 0.69. By axis, the lowest plasmons are: 0.92 eV across c and 1.08 eV along c.", "Up to 8 eV, the mean ε₂ of the transitions between bands has a local peak of 4.5 at 3.8 eV. For light polarised along c, the ε₂ of the transitions between bands is already over 1 at 0.3 eV, the lowest energy that is looked at, so no onset is given. But it falls under 1 higher up. Counting only energies below 5 eV, it stays there longest from 0.71 eV, and that stretch ends at 1.41 eV. It stays under 1 from the plasmon up to 1.41 eV, which is a clear window of 0.33 eV.", "At 633 nm, depending on the polarisation, it reflects 21% across c and 17% along c, a contrast of 4 points.", "Between 0.5 and 5 eV, a small sphere of it in water absorbs with its most prominent peak at 0.78 eV, where its cross-section for each volume is 54 μm² per μm³ and ε is −3.4 + 1.1i for the polarisation that absorbs most. The sphere's plasmon needs ε₁ near −3.5 and a small ε₂.", "From 0.95 eV to 1.03 eV the crystal is hyperbolic: ε₁ is negative for one polarisation and positive for another, and in both larger in size than ε₂. The loss matters least at 0.98 eV, where ε is 1.1 + 0.40i across c and −1.8 + 0.79i along c. Its lower end is set by the positive ε₁, and just beyond it ε is 0.42 + 0.44i across c. Its upper end is set by the negative ε₁, and just beyond it ε is −0.67 + 0.72i along c.", "The remaining notes are on the crystal's structure and ground state.", "By the formula's charges, its Bi has a partly filled s shell, so in the real crystal those ions may split into two valences and open a gap. In our tests BaBiO₃, SrBiO₃ and BiO₂ were metals with one Bi site, but had gaps in lower forms with two."]}, "run_times": {"this_property": ["r²SCAN single point with independent-particle optics (27 atoms, 243 k-points, 245 bands, k·p interpolation between the k-points): 76 s on 16 vCPUs (AMD EPYC)."]}}